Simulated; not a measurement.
{"formula": "Pd3PtIn2", "space_group": "Cmmm", "property": "orbital make-up of the electronic states", "method": {"name": "r²SCAN, with Löwdin's projections of the states", "program": "our DFT code", "known_error": "In our tests on 61 crystals, our DFT code and VASP agreed within 0.05 eV on a centre and 1 point on a share nine times in ten, but another choice of orbitals often changes a share by 10 to 60% of itself, and typically moves a centre by 0.1 eV, or by 0.3 for an early metal's d and 0.7 for a metal's p."}, "notes": ["Our DFT code projects the states on free atoms' orbitals, made orthogonal by Löwdin's method, and our own script averages over energy, so counts and shares are approximate.", "A shell's centre is the mean energy of the middle 80% of its filled states, over all its element's atoms, and its marks are the means around their 10% and 90% points. Its count includes its share of the bonds, so a formally empty shell has one too.", "Energies are from the Fermi level, and states are counted down to −12 eV, or −17 for In 5s and In 5p. A shell may have gaps between its marks, so its centre is a mean and needn't be a level. Weight in a distant band can pull a mark far out, and the centre too.", "Densities of states are of both spins, and are converged to about 5%, except beside narrow peaks and in dips. Those at the Fermi level are averaged over about 0.1 eV, so beside a steep edge they take in its tail.", "The rest of the states lies in shells that aren't named, such as most elements' outer s, or in no orbital, as between the atoms. Most metals' empty p shells aren't projected on, so their neighbours' counts and shares take in part of that weight.", "These states are calculated without spin–orbit coupling, which would split In 5p and Pt 5d."], "structure": {"cell": {"a": 4.112, "b": 12.332, "c": 3.914}, "sites": [["Pd", "2a", 0, 0, 0], ["Pd", "4i", 0, 0.3304, 0], ["Pt", "2c", 0.5, 0, 0.5], ["In", "4j", 0, 0.1555, 0.5]], "relaxed_in": "r²SCAN", "starting_structure": "a calculated one from the Alexandria database"}, "values": {"filled_shells": {"Pd 4d": {"electrons_per_atom": 9.3, "centre_eV": -2.96, "lower_mark_eV": -4.7, "upper_mark_eV": -1.3}, "Pt 5d": {"electrons_per_atom": 9.1, "centre_eV": -2.78, "lower_mark_eV": -4.8, "upper_mark_eV": -1.0}, "In 5s": {"electrons_per_atom": 1.1, "centre_eV": -6.4, "lower_mark_eV": -8.7, "upper_mark_eV": -1.3}, "In 5p": {"electrons_per_atom": 2.0, "centre_eV": -4.07, "lower_mark_eV": -7.2, "upper_mark_eV": -1.0}}, "states_at_the_fermi_level_per_eV_per_atom": 0.31, "mean_states_per_eV_per_atom_in_ranges_from_the_fermi_level": {"−1.5 to 0 eV": 0.8, "−0.3 to 0 eV": 0.36, "0 to 0.3 eV": 0.26, "0 to 1.5 eV": 0.33}, "shares_at_the_fermi_level_percent": {"Pd 4d": 35, "In 5p": 22, "Pt 5d": 21, "In 5s": 10, "the rest": 11}, "states_at_the_fermi_level_per_eV_per_atom_of_its_element": {"Pd 4d": 0.22, "Pt 5d": 0.4, "In 5s": 0.096, "In 5p": 0.2}}, "ground_state": {"method": "r²SCAN", "program": "our DFT code", "energy_above_hull_meV_per_atom": 41, "magnetic_order": "none"}, "notes_on_the_results": {"notes": ["Within 1.5 eV of the Fermi level the density of states, per eV and atom and averaged over about 0.1 eV, is highest (1.58) at −1.40 eV. Within 1.5 eV of the Fermi level it is lowest (0.23) at +0.25 eV."]}, "run_times": {"this_property": ["Our DFT code, r²SCAN single point with density of states (6 atoms, 9×9×9 k-mesh, 17×17×17 k-mesh for the density of states): 22 s on 16 vCPUs (AMD EPYC)."]}}